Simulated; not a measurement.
{"formula": "La2NiRhO6", "space_group": "C2/m", "property": "magnetic ground state among collinear orders", "method": {"name": "r²SCAN+U (U = 2.4 eV on Ni)", "program": "dft", "known_error": "On oxides and halides with a U in our tests, it told rightly whether a magnet has a net moment or is an antiferromagnet in 158 of 184, missed measured ordered moments by 0.3 μB on average, and gave an order to 10 of 11 that really have none. Its competing phases and elements may have used any of our builds. Put on one zero, their energies agreed within 0.13 meV per atom in nine of ten, but about one magnetic run in fifty ended in another state."}, "notes": ["The moments are spins alone, and a site's is that within a sphere whose radius is about 0.4 of its atom's shortest bond. That holds only a third to three quarters of a 4d or 5d ion's spin.", "A label such as O2 counts that element's sites, in the structure's order."], "caution": "Some of these results are doubtful; see the notes after them.", "structure": {"cell": {"a": 9.726, "b": 5.464, "c": 5.611, "beta": 124.9}, "sites": [["La", "4i", 0.2508, 0, 0.7438], ["Ni", "2a", 0, 0, 0], ["Rh", "2d", 0, 0.5, 0.5], ["O", "4i", 0.2513, 0, 0.1628], ["O", "8j", 0.0512, 0.2509, 0.307]], "relaxed_in": "r²SCAN+U (U = 2.4 eV on Ni)", "starting_structure": "a calculated one from the Open Quantum Materials Database"}, "values": {"magnetic_order": "ferromagnetic", "kind_of_order_is_decided_in_this_method": false, "net_moment_μB_per_formula_unit": 3.0, "magnetisation_T": 0.29, "site_moments_μB": {"Ni": 1.67, "Rh": 0.6, "O2": 0.11}, "spin_polarisation_at_fermi_level_percent": -95, "whole_band_gap_of_the_insulating_spin_eV": 2.07, "list_of_orders": [{"order": "parallel spins", "energy_meV_per_magnetic_atom": 0}, {"order": "spins opposed in 2/3 of the Ni–Rh pairs at 3.94 Å and 2/3 of the Ni–Ni pairs at 5.50 Å (0.5 μB on Rh)", "energy_meV_per_magnetic_atom": 7.0}, {"order": "spins opposed in 1/3 of the Ni–Rh pairs at 3.94 Å and 1/3 of the Ni–Ni pairs at 5.50 Å", "energy_meV_per_magnetic_atom": 8.0}]}, "ground_state": {"method": "r²SCAN+U", "program": "dft", "energy_above_hull_meV_per_atom": 10}, "notes_on_the_results": {"notes": ["By their coarse meshes of k-points, the list's energies can be several meV off.", "The polarisation is averaged over about 0.1 eV, and is negative since it favours the minority spin.", "The crystal's relaxation began in space group R-3 with 10 atoms in the primitive cell, and didn't keep that symmetry.", "The crystal lies 10 meV per atom above another structure of this formula, one from the Materials Project in space group P2_1/c.", "The magnetic order is undecided, since the lowest states are too close to rank with confidence. One of them has opposed spins and no net moment, and the values are for another. The pairs that O bridges at over 140° are Ni–O–Rh at 3.92 Å (156°) and 3.99 Å (152°).", "This is the lowest state found from eight collinear starts. The list's distances and energies, per Ni or Rh atom, are from rougher runs with fewer k-points, on the structure to which parallel spins first relaxed. With the two compared states relaxed and with the full k-points, the best other state of short period (spins opposed in 1/3 of the Ni–Rh pairs at 3.94 Å and 2/3 of Ni–Ni at 5.50 Å) lies 2.7 meV per Ni or Rh atom higher. An order that turns over less often, as with two layers up and two down, or unevenly, as with one spin in four, lies closer to parallel spins, at +1.5 meV per Ni or Rh atom with the full k-points, but isn't counted as the best other state. The list leaves out further states, from +9.1 up.", "Parallel spins gain 19.5 meV per Ni or Rh atom by a distortion that changes the crystal's symmetry, to which an opposed order led, and the comparison allows for that.", "The electrons with a U may settle in several states, and this is the lowest that a search found in this cell.", "It is a half-metal, with its gap in the majority spin. The polarisation's average reaches an edge of that gap, so the polarisation isn't a half-metal's 100% in the other spin, and the crystal may only be near one.", "The crystal comes out as a metal with its U, which suits insulators: a U favours moments, and an order of charges or orbitals that would open a gap can be missed.", "The ground state leaves out spin–orbit coupling, which is strong on Rh, and can change or remove the moments, and with them the order and any gap."]}}